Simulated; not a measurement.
{"property": "adsorption energy", "adsorbate": "Si2H6", "adsorbate_name": "disilane", "adsorbate_formula": "H6Si2", "surface": "Ir(111), with a quarter layer of O in fcc hollows (2×2)", "series": ["Adsorption of Si2H6 on metals with adsorbed O, changing the metal, with its usual cover of O"], "definition": "The energy of the slab with one adsorbate, less those of the relaxed clean slab and the free adsorbate, so that a negative one means binding. It has no zero-point, thermal or spin–orbit term.", "method": "Plane-wave PAW DFT, with a dipole correction and Gaussian smearing of 0.2 eV, extrapolated to none. r²SCAN+rVV10 relaxed the slabs at a cutoff of 570 eV with a shifted 2×2 mesh, and their energies are single points with a shifted 3×3 mesh. rev-vdW-DF2, vdW-DF2 and RPBE each relaxed the lowest structure and its references again, with no search of its own (so a looser form may be lower in it) and with the slab scaled to its own lattice, at 510 eV (570 for vdW-DF2). The free adsorbate is in a box, at Γ with 0.01 eV of smearing. The DFT code's cutoffs are the middle of a smooth edge, and its single points have its search for lower electronic states. The slab's runs have no spin.", "slab": "The slab was cut from the bulk crystal, with 4 atomic layers. The lowest 2 are held at the bulk's places. Its cell has 64 Ir and 4 O, and one adsorbate on one side, which is 0.98 per nm².", "search": "The learned potential PET-MAD with D3 and another learned potential proposed poses from 240 starts and 48 further moves. DFT took a few steps in 15 trials, and went on to relax 7. The search was for the whole molecule, and didn't look for its reactions, whose products may lie much lower. Starts were put in contact, so a barrier may lie between the gas and a structure here.", "known_errors": "This sort of face wasn't checked against measurements. On others r²SCAN+rVV10 mostly bound small adsorbates too strongly, with mean errors of 23% for atoms, radicals and CO on bare metals, 31% for other molecules there and 41% on bare conducting compounds. Against the RPA on its own structures, on Cu, Ru, Mo and TiN, r²SCAN+rVV10 bound molecules more strongly by 0.42 eV on average (44%, in 38 cases), and atoms and radicals by 0.45 eV (12%, in 17). rev-vdW-DF2 did so by 21% and 13%. In 70 random cases, two searches that were at least as thorough as this one differed by over 0.05 eV in five (by up to 1.2 eV, or about 50%), and in a sixth only one of them found a minimum with the molecule whole. So a lower structure is missed in a few per cent or more. In 25 cases, 1.3 to 2 times the area moved the energy by 0.02 eV on average (1%), and 0.19 at most. On ten metallic faces two more held layers moved CO's and O's energies by 0.06 eV on average (2%), and by 0.13 at most. ", "outcome": "No start stayed whole when DFT relaxed it, even one that began with no bond to the surface, so there is no value for the whole adsorbate. The rest is for the lowest product of those starts or of the same at other sites, which needn't be the lowest that there is.", "energy_of_that_product_eV": {"r²SCAN+rVV10": -7.27, "rev-vdW-DF2": -6.46, "vdW-DF2": -4.11, "RPBE": -5.3}, "agreement": "The 4 functionals agree on the sign. They span 3.16 eV, or 43% of r²SCAN+rVV10's value.", "in_r²SCAN+rVV10": {"geometry": {"about": "A bond here is a distance within 0.4 Å of the sum of two covalent radii, or 0.3 Å with H.", "binding": "It is split into HOSi (with O from the slab, bonded to the surface's Ir), 4 × H (bonded to the surface's Ir) and SiH (bonded to the surface's Ir and O). Within the adsorbate 4 Si–H and 1 Si–Si bonds opened. Within the slab 3 Ir–O bonds opened.", "bonds_to_the_surface": {"adsorbate Si (which had bonds to 3 H and 1 Si) to surface Ir (which had 1 O among its neighbours)": {"ang": [2.36, 2.36, 2.72, 2.74], "bond_index_ICOBI": [0.49, 0.48, 0.16, 0.15]}, "adsorbate Si (which had bonds to 3 H and 1 Si) to surface Ir": {"ang": [2.36, 2.36], "bond_index_ICOBI": [0.53, 0.53]}, "adsorbate H (which had bonds to 1 Si) to surface Ir": {"ang": [1.59, 1.59], "bond_index_ICOBI": [0.52, 0.52]}, "adsorbate H (which had bonds to 1 Si) to surface Ir (which had 1 O among its neighbours)": {"ang": [1.6, 1.61], "bond_index_ICOBI": [0.47, 0.46]}, "adsorbate Si (which had bonds to 3 H and 1 Si) to surface O (which had bonds to 3 Ir)": {"ang": [1.68, 1.68], "bond_index_ICOBI": [0.7, 0.7]}}, "height_of_its_lowest_Si_over_the_outermost_O_ang": 0.34, "its_most_changed_bonds_free_and_adsorbed_ang": {"Si–H": [[1.485, 1.476], [1.485, 1.476]]}, "largest_move_in_the_slab_but_for_H_ang": {"O": 1.68}, "shortest_distance_to_its_periodic_images_ang": 4.54}, "rVV10's_term_within_the_whole_eV": -0.55, "bader_charges_e": {"warning": "Some basins in these runs were ill defined or lay off the nuclei, so these charges are less sure than usual.", "net_on_the_adsorbate's_atoms": 3.52, "at_its_closest_bonds_before_and_after": {"surface Ir": [-0.06, -0.44], "adsorbate H (which had bonds to 1 Si)": [-0.68, -0.05], "surface O (which had bonds to 3 Ir)": [-0.83, -1.63], "adsorbate Si (which had bonds to 3 H and 1 Si)": [2.05, 2.58]}}, "dipole_of_the_free_adsorbate_debye": 0.0, "work_function_clean_and_covered_eV": [5.76, 5.22], "d_band_centre_of_the_clean_site_from_the_fermi_level_eV": {"Ir": -2.52}, "other_relaxed_structures": [{"binding": "It is split into H4Si2 (bonded to the surface's Ir) and 2 × H (bonded to the surface's Ir). Within the adsorbate 2 Si–H bonds opened.", "energy_from_the_same_zero_eV": -2.45}], "structure": {"about": "In Å, from the slab's nearest atom, with z along the outward normal.", "cell_ang": [[10.844, 0.0, 0.0], [-5.422, 9.391, 0.0], [0.0, 0.0, 29.0]], "adsorbate": ["Si 1.23 -4.14 1.79", "H -0.61 -4.96 1.45", "H 3.28 -4.84 1.48", "H 1.36 -4.95 3.02", "Si -0.26 -1.52 1.79", "H -1.90 -2.68 1.45", "H 0.12 0.61 1.46", "H -0.89 -1.00 3.01"], "nearest_atoms_of_the_slab": ["Ir 0.00 0.00 0.00", "Ir 2.69 -4.67 0.01", "Ir -0.10 -4.74 -0.05", "Ir -1.45 -2.37 -0.06", "O 0.85 -2.62 2.40", "Ir 1.30 2.38 -0.14", "Ir 5.40 -4.73 -0.15", "Ir 1.38 -2.31 -0.24", "Ir -2.76 -4.70 -0.23", "O 5.40 -3.12 1.12", "Ir -4.11 -2.31 -0.17", "O 2.69 1.58 1.12", "Ir -1.36 -7.07 -0.17", "Ir -1.35 2.37 -0.14", "O -2.73 1.57 1.14", "Ir 4.04 -2.31 -0.16", "Ir 2.72 -0.01 -0.16", "Ir -2.77 -0.01 -0.15", "Ir 1.31 -7.06 -0.16"]}}, "as_the_other_functionals_relaxed_it": {"rev-vdW-DF2": {"lattice_longer_by_percent": 0.6, "bond_from_its_Si_to_Ir_ang": 2.37}, "vdW-DF2": {"lattice_longer_by_percent": 4.0, "bond_from_its_H_to_Ir_ang": 1.6}, "RPBE": {"lattice_longer_by_percent": 1.4, "bond_from_its_Si_to_Ir_ang": 2.38}}, "orbital_levels_from_the_vacuum_eV": {"about": "An empty level within 1.2 eV of the vacuum is left out.", "r²SCAN+rVV10": {"free_adsorbate": {"highest_filled": -7.5}}}, "runs_below": "They are those on the slab with its adsorbate, and any that ran out of memory. The references' had like inputs, and are left out with their warnings. The first steps were stopped after six on purpose, which the DFT code can call a failure.", "run_times": ["relaxations with a learned potential, and not DFT (76 atoms): 23 s on one shared H100.", "search for poses with the learned potential PET-MAD-S 1.6.0 and D3 (76 atoms): 1,402 s on 16 vCPUs (AMD EPYC).", "r²SCAN+rVV10 first steps from several poses in the DFT code, 4 runs (76 atoms): 659 to 1,260 s each on 8 vCPUs (AMD EPYC).", "r²SCAN+rVV10 relaxation, 7 runs (76 atoms): 181 to 922 s each on 8 vCPUs (AMD EPYC).", "r²SCAN+rVV10 single point, 2 runs (76 atoms): 494 to 873 s each on 8 vCPUs (AMD EPYC).", "rev-vdW-DF2 relaxation (76 atoms): 243 s on 8 vCPUs (AMD EPYC).", "rev-vdW-DF2 single point (76 atoms): 114 s on 8 vCPUs (AMD EPYC).", "vdW-DF2 relaxation (76 atoms): 282 s on 8 vCPUs (AMD EPYC).", "vdW-DF2 single point (76 atoms): 83 s on 16 vCPUs (AMD EPYC).", "RPBE relaxation (76 atoms): 148 s on 8 vCPUs (AMD EPYC).", "RPBE single point (76 atoms): 95 s on 8 vCPUs (AMD EPYC)."]}